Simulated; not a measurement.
{"formula": "La2Rh3IrSn4", "space_group": "P-4m2", "property": "orbital make-up of the electronic states", "method": {"name": "r²SCAN, with Löwdin's projections of the states", "program": "our DFT code", "known_error": "In our tests on 61 crystals, our DFT code and VASP agreed within 0.05 eV on a centre and 1 point on a share nine times in ten, but another choice of orbitals often changes a share by 10 to 60% of itself, and typically moves a centre by 0.1 eV, or by 0.3 for an early metal's d and 0.7 for a metal's p."}, "notes": ["Our DFT code projects the states on free atoms' orbitals, made orthogonal by Löwdin's method, and our own script averages over energy, so counts and shares are approximate.", "A shell's centre is the mean energy of the middle 80% of its filled states, over all its element's atoms, and its marks are the means around their 10% and 90% points. Its count includes its share of the bonds, so a formally empty shell has one too.", "Energies are from the Fermi level, and states are counted down to −12 eV, or −17 for La 5d, Sn 5s and Sn 5p. A shell may have gaps between its marks, so its centre is a mean and needn't be a level. Weight in a distant band can pull a mark far out, and the centre too.", "Densities of states are of both spins, and are converged to about 5%, except beside narrow peaks and in dips. Those at the Fermi level are averaged over about 0.1 eV, so beside a steep edge they take in its tail.", "The rest of the states lies in shells that aren't named, such as most elements' outer s, or in no orbital, as between the atoms. Most metals' empty p shells aren't projected on, so their neighbours' counts and shares take in part of that weight.", "The d shell of La is wide enough to take in part of the neighbours' states, so its weight in the filled states and at the Fermi level can be too high.", "The f shell of La is empty in the free atom, so its count is mixed in from other states, and its weight in the filled states and at the Fermi level depends much on the projection.", "These states are calculated without spin–orbit coupling, which would split Ir 5d and Sn 5p."], "values": {"filled_shells": {"La 5d": {"electrons_per_atom": 2.0, "centre_eV": -2.39, "lower_mark_eV": -6.8, "upper_mark_eV": -0.3}, "La 4f": {"electrons_per_atom": 0.2, "centre_eV": -1.68, "lower_mark_eV": -4.4, "upper_mark_eV": -0.2}, "Rh 4d": {"electrons_per_atom": 8.5, "centre_eV": -2.42, "lower_mark_eV": -4.1, "upper_mark_eV": -1.1}, "Ir 5d": {"electrons_per_atom": 8.1, "centre_eV": -2.68, "lower_mark_eV": -4.4, "upper_mark_eV": -1.4}, "Sn 5s": {"electrons_per_atom": 1.3, "centre_eV": -7.95, "lower_mark_eV": -9.4, "upper_mark_eV": -3.6}, "Sn 5p": {"electrons_per_atom": 2.6, "centre_eV": -3.17, "lower_mark_eV": -5.6, "upper_mark_eV": -0.6}}, "states_at_the_fermi_level_per_eV_per_atom": 0.63, "mean_states_per_eV_per_atom_in_ranges_from_the_fermi_level": {"−1.5 to 0 eV": 0.61, "−0.3 to 0 eV": 0.61, "0 to 0.3 eV": 0.6, "0 to 1.5 eV": 0.52}, "shares_at_the_fermi_level_percent": {"Sn 5p": 27, "Rh 4d": 26, "La 5d": 26, "Ir 5d": 8, "Sn 5s": 3, "La 4f": 3, "the rest": 7}, "states_at_the_fermi_level_per_eV_per_atom_of_its_element": {"La 5d": 0.8, "La 4f": 0.095, "Rh 4d": 0.54, "Ir 5d": 0.5, "Sn 5s": 0.051, "Sn 5p": 0.43}}, "structure": {"cell": {"a": 4.505, "c": 10.752}, "sites": [["La", "2g", 0, 0.5, 0.2475], ["Rh", "1a", 0, 0, 0], ["Rh", "2g", 0, 0.5, 0.6306], ["Ir", "1b", 0.5, 0.5, 0], ["Sn", "1c", 0.5, 0.5, 0.5], ["Sn", "1d", 0, 0, 0.5], ["Sn", "2g", 0, 0.5, 0.8711]], "relaxed_in": "r²SCAN", "starting_structure": "a calculated one from the Alexandria database"}, "ground_state": {"method": "r²SCAN", "program": "our DFT code", "energy_above_hull_meV_per_atom": 11, "magnetic_order": "none"}, "notes_on_the_results": {"notes": ["Within 1.5 eV of the Fermi level the density of states, per eV and atom and averaged over about 0.1 eV, is highest (0.93) at the lower end of that range. Within 1.5 eV of the Fermi level it is lowest (0.39) at +1.05 eV."]}, "run_times": {"this_property": ["Our DFT code, r²SCAN single point with density of states (10 atoms, 256 k-points, 1,350-point k-mesh for the density of states): 42 s on 16 vCPUs (AMD EPYC)."]}}